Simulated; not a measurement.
{"formula": "Na3CeBi3Se8", "space_group": "R-3m", "property": "Bader charges", "method": {"name": "r²SCAN+rVV10, with Bader's analysis of the density", "program": "our DFT code", "known_error": "In our tests on over 100 crystals, our DFT code's and VASP's mean charges of an element differed by 0.01 e in the median, and by about 0.3 e at most, in perchlorates, where our DFT code's match a calculation with all the electrons."}, "notes": ["A Bader charge is not an oxidation state: in a salt it's usually smaller, and in an alloy it also counts how the atoms share the space.", "Our own script averages the atoms' charges, and gives any maximum of the density on a bond between two like atoms of a non-metal or metalloid to those atoms.", "The values leave out spin–orbit coupling.", "The remaining notes are on the crystal's structure and ground state.", "r²SCAN leaves the 4f electron of trivalent Ce at the Fermi level, which can make an insulator a metal. A partly filled 4f shell has several states in r²SCAN, and a calculation can end in one that is up to 0.1 eV per atom above the lowest."], "caution": "The crystal's structure or ground state is in some doubt; see the notes after the results.", "values": {"mean_charges_e": {"Na": 0.86, "Ce": 1.84, "Bi": 1.2, "Se": -1.0}, "mean_basin_volumes_Å3": {"Na": 9.7, "Ce": 19.4, "Bi": 23.4, "Se": 37.4}}, "structure": {"cell": {"a": 8.362, "c": 20.835}, "sites": [["Na", "9d", 0.5, 0, 0.5], ["Ce", "3a", 0, 0, 0], ["Bi", "9e", 0.5, 0, 0], ["Se", "6c", 0, 0, 0.2521], ["Se", "18h", 0.1629, 0.8371, 0.0781]], "relaxed_in": "r²SCAN+rVV10", "starting_structure": "a calculated one from the Alexandria database"}, "ground_state": {"method": "r²SCAN+rVV10", "program": "our DFT code", "energy_above_hull_meV_per_atom": 40, "magnetic_order": "none"}, "notes_on_the_results": {"notes": ["The remaining notes are on the crystal's structure and ground state.", "Spin–orbit coupling narrows the gap in r²SCAN+rVV10 little, if at all. In our tests on such compounds of Pb, Bi or Po, that gap was typically 20 to 30% narrower than HSE06's, which may itself be too wide.", "Its Ce comes out tetravalent, with no moment, which is doubtful in a compound without N, O, F or Cl: in our tests Ce was trivalent in all 30 such compounds that had a gap and a measured structure, though most of their formulas ask for that. So the real crystal, if it exists, may have moments on Ce, and then a narrower gap or none, whatever the method's usual error."]}, "run_times": {"this_property": ["Our DFT code, r²SCAN+rVV10 single point with Bader charges (15 atoms, 98 k-points): 62 s on 4 vCPUs (Intel Xeon)."]}}